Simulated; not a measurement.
{"formula": "TaNbNi14", "space_group": "P4/mmm", "property": "relaxed structure and formation energy", "method": {"name": "r²SCAN", "program": "dft", "known_error": "On magnetic metals in our tests, it missed measured formation enthalpies by 0.08 eV per atom and volumes by 2% on average. Its competing phases and elements may have used any of our builds. Put on one zero, their energies agreed within 0.13 meV per atom in nine of ten, but about one magnetic run in fifty ended in another state."}, "notes": ["A learned potential took the relaxation's first steps, and DFT finished it. No distortion of lower symmetry was looked for, except any that an order of spins or orbitals brings, so the crystal may be unstable against one.", "The values with spin–orbit coupling rest on a further run, with no atom moved and the spins started along c. All the others leave it out.", "The hull is built from a list of measured and predicted phases of these elements, in the same method. Most of those were relaxed by a learned potential and then loosely by DFT, which in a few left the potential's cell as it was.", "In our tests the cohesive energies of 22 transition metals missed by 0.4 eV per atom on average, and a compound carries its elements' errors in proportion.", "The states at the Fermi level are averaged over about 0.1 eV.", "A label such as Ni1 counts that element's sites, in the structure's order.", "The formation energy is relative to bcc Ta, bcc Nb and ferromagnetic fcc Ni.", "Our list of phases has no other structure of this formula, so none was compared.", "r²SCAN can give a metal moments that are too large, or that the real one lacks, and can choose the wrong order."], "caution": "Some of these results are doubtful; see the notes after them.", "structure": {"cell": {"a": 5.066, "c": 7.045}, "sites": [["Ta", "1a", 0, 0, 0], ["Nb", "1c", 0.5, 0.5, 0], ["Ni", "1b", 0, 0, 0.5], ["Ni", "1d", 0.5, 0.5, 0.5], ["Ni", "2e", 0, 0.5, 0.5], ["Ni", "2f", 0, 0.5, 0], ["Ni", "8r", 0.2498, 0.2498, 0.2586]], "relaxed_in": "r²SCAN", "before_relaxation": {"source": "a calculated one from the Alexandria database", "space_group": "P4/mmm", "cell": {"a": 5.124, "c": 7.115}, "sites": [["Ta", "1a", 0, 0, 0], ["Nb", "1c", 0.5, 0.5, 0], ["Ni", "1b", 0, 0, 0.5], ["Ni", "1d", 0.5, 0.5, 0.5], ["Ni", "2e", 0, 0.5, 0.5], ["Ni", "2f", 0, 0.5, 0], ["Ni", "8r", 0.2496, 0.2496, 0.2576]]}}, "values": {"formation_energy_eV_per_atom": -0.123, "energy_above_hull_meV_per_atom": 33, "cohesive_energy_eV_per_atom": 5.09, "band_gap_eV": 0.0, "states_at_fermi_level_per_eV_per_atom": 0.75, "unenhanced_sommerfeld_coefficient_mJ_per_K2_per_mol_of_atoms": 1.76, "density_g_per_cm3": 10.06, "volume_Å3_per_atom": 11.3, "magnetic_order": "ferromagnetic", "kind_of_order_is_decided_in_this_method": false, "net_moment_μB_per_formula_unit": 4.74, "formation_energy_with_spin_orbit_eV_per_atom": -0.124, "band_gap_with_spin_orbit_eV": 0.0, "states_at_fermi_level_with_spin_orbit_per_eV_per_atom": 0.76, "dimensions_of_bonding": 3, "is_polar": false, "nearest_neighbours_Å": {"Ni–Ni": 2.47, "Nb–Ni": 2.53, "Ta–Ni": 2.53}, "neighbours": {"Ta": "12 Ni (4 at 2.53 and 8 at 2.55 Å) [cuboctahedron]", "Nb": "12 Ni (4 at 2.53 and 8 at 2.56 Å) [cuboctahedron]", "Ni1, Ni2 and Ni3": "12 Ni at 2.47 to 2.53 Å [cuboctahedron]", "Ni4": "2 Ta at 2.53 Å, 2 Nb at 2.53 Å and 8 Ni at 2.55 Å [cuboctahedron]", "Ni5": "10 Ni at 2.47 to 2.55 Å, 1 Ta at 2.55 Å and 1 Nb at 2.56 Å [cuboctahedron]"}, "shortest_distances_of_other_pairs_Å": {"Ta–Nb": 3.58}, "lowest_mixture_of_other_formulas": [{"formula": "Ni", "share_of_atoms": 0.5}, {"formula": "NbNi3", "space_group": "Pmmn", "share_of_atoms": 0.25, "formation_energy_eV_per_atom": -0.281, "structure_is_from": "the Materials Project"}, {"formula": "TaNi3", "space_group": "I4/mmm", "share_of_atoms": 0.25, "formation_energy_eV_per_atom": -0.341, "structure_is_from": "the Materials Project"}], "energy_above_that_mixture_meV_per_atom": 33}, "notes_on_the_results": {"notes": ["The relaxed crystal is itself among the listed phases, one from Alexandria.", "The magnetic order is undecided, since no other order was obtained on this structure.", "A distortion to a lower symmetry shifts atoms by up to 0.01 Å, which is averaged out in the structure that is given."]}, "run_times": {"relaxation_and_ground_state": ["The learned potential PET-OMat, first guess at the structure, which DFT may not use (16 atoms): 16 s on 4 vCPUs (Intel Xeon).", "r²SCAN single point, 5 runs (16 atoms): from 22 s (256 k-points, light settings) to 58 s (256 k-points, spin-polarised, light settings) on 4 vCPUs, summing to 3.8 min.", "r²SCAN single point, 9 runs (spin-polarised): from 16 s (16 atoms, 256 k-points, light settings) to 2.6 min (32 atoms, 588 k-points) on 16 vCPUs, summing to 9.5 min.", "r²SCAN relaxation, 5 runs (spin-polarised): from 31 s (16 atoms, 216 k-points, 5 steps) to 4.2 min (32 atoms, 588 k-points, 5 steps) on 16 vCPUs (AMD EPYC), summing to 6.8 min.", "r²SCAN single point, with its SCF unconverged (16 atoms, 256 k-points, spin-polarised, light settings): 8.2 min on 4 vCPUs (Intel Xeon).", "r²SCAN single point, 3 runs (spin-polarised, light settings): from 42 s to 8.2 min (both of those: 32 atoms, 128 k-points) on 16 vCPUs (AMD EPYC), summing to 11 min.", "r²SCAN single point with band energies (16 atoms, 1,176 k-points, bands at 230 k-points, spin-polarised): 1.9 min on 16 vCPUs (Intel Xeon).", "r²SCAN single point with density of states (16 atoms, 96 k-points, 768-point k-mesh for the density of states, spin-polarised): 25 s on 16 vCPUs (AMD EPYC).", "r²SCAN+SOC single point with density of states (16 atoms, 96 k-points, 768-point k-mesh for the density of states): 2.1 min on 16 vCPUs (Intel Xeon).", "Together these used 9.2 vCPU-hours."]}}